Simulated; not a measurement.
{"formula": "C2H6O2", "space_group": "P2_12_12_1", "property": "point defect", "of": {"defect": "Cl on O's site", "site": ["O", "4a", 0.2318, 0.5056, 0.6502]}, "method": {"name": "r²SCAN+rVV10 supercell at one k-point, searched from several starting structures in PBEsol, corrected for its size, and set against HSE06's band edges", "program": "VASP 6.6.1, with our DFT code for the band edges and the permittivity, and pydefect 0.10.1 for the correction"}, "notes": ["Charges from +1 to −3 were calculated, in a supercell of 160 atoms whose images lie 11.3 Å apart. There, at one mean-value k-point, away from Γ, VASP relaxed 14 defect structures with PBEsol, and then, with r²SCAN+rVV10, the best at each charge that the defect held. A relaxation stops, often at its first step in the second functional, once it is predicted to gain under 4 meV more in the first or 8 meV in the second, and that gain is counted. One that runs out of steps may have up to 50 meV left. The size correction (after Kumagai and Oba) uses a static permittivity of 2.9 to 3.4 by axis. Of two sites it is on the one that is lowest at a charge of +1, by 0.03 eV in PBEsol. Its other charges were started only there, and on another site its levels may differ.", "Only the nearest neighbours are listed, so longer bonds may be left out.", "The remaining notes are on the crystal's structure and ground state.", "In a crystal of molecules, the gap in r²SCAN+rVV10 was typically 35 to 45% narrower than by G₀W₀ in our tests."], "caution": "Some of these results are doubtful; see the notes after them.", "values": {"stable_charges": null, "transition_levels": null, "formation_energy_with_fermi_level_at_valence_band_top_eV": null, "formation_energy_with_fermi_level_in_mid_gap_eV": null}, "structure": {"cell": {"a": 4.803, "b": 6.724, "c": 9.124}, "sites": [["C", "4a", 0.0257, -0.0099, 0.3712], ["C", "4a", 0.1009, 0.9786, 0.5315], ["H", "4a", 0.0122, 0.8437, 0.5798], ["H", "4a", 0.0934, 0.6014, 0.8026], ["H", "4a", 0.1069, 0.8591, 0.3144], ["H", "4a", 0.122, 0.1219, 0.3224], ["H", "4a", 0.1612, 0.3726, 0.6228], ["H", "4a", 0.1717, 0.0289, 0.0421], ["O", "4a", 0.0054, 0.649, 0.894], ["O", "4a", 0.2318, 0.5056, 0.6502]], "relaxed_in": "r²SCAN+rVV10", "starting_structure": "a measured one from the Crystallography Open Database"}, "ground_state": {"method": "r²SCAN+rVV10", "program": "our DFT code", "energy_above_hull_meV_per_atom": 157, "magnetic_order": "none"}, "notes_on_the_results": {"notes": ["The band edges are HSE06's, by our DFT code, 7.4 eV apart. Aligned by the mean electrostatic potential, HSE06's valence-band top lies 0.82 eV below r²SCAN+rVV10's, and its conduction-band bottom 0.51 eV above r²SCAN+rVV10's, whose gap is 6.11 eV with the supercell's settings. Unless it is said below, a deep level stays put while those edges move, so its depth changes by that edge's shift.", "The defect's levels aren't settled, since at a charge of −1 and −2 a run didn't finish or didn't settle, and at a charge of −3 the whole cell rearranged. Started from the same rearrangement, the perfect supercell gains nothing that matters in PBEsol, so the rearrangement is the defect's own, and reaches too far for this cell.", "The study goes on without counting those runs of the defect, so none of the numbers below is settled. That leaves no calculated state at a charge of −2 and −3, though one there may be stable. It may lie far lower, so any formation energy below may be far too high, and any charge beyond those that were calculated is a guess. As the Fermi level rises through the gap, the defect's charge goes from +1 to 0, then −1. (+1/0) lies 3.92 eV above the valence-band top and 3.51 eV below the conduction-band bottom. (0/−1) lies 4.18 eV above the valence-band top and 3.26 eV below the conduction-band bottom. A missing state could only deepen the donor level.", "At a charge of +1, it has 1 C at 1.81 Å and 2 H at 2.14 Å, where O had 2 H at 0.99 to 1.67 Å and 1 C at 1.43 Å, and one H atom has moved 1.1 Å away from the defect's site. At a charge of 0, with one unpaired electron and 74% of the atoms' spin on one C, it has 2 H at 1.76 to 1.96 Å, where O had 2 H at 0.99 to 1.67 Å, and lies 0.5 Å off the site, and one H atom has moved 1.3 Å away from the defect's site. At a charge of −1, it has 2 H at 1.71 to 1.93 Å, where O had 2 H at 0.99 to 1.67 Å, and lies 0.8 Å off the site, and one H atom has moved 1.2 Å away from the defect's site.", "Formation energy, not settled: 1.92 eV with the Fermi level in mid-gap (−1.80 eV at the valence-band top and −1.13 eV at the conduction-band bottom), with chemical potentials, counted from the elements at 0 K, of −1.50 eV for Cl and −2.56 eV for O, in equilibrium with elemental C, solid CH₄ from the Materials Project, solid H₂O from the Materials Project and solid (H₃O)Cl·3H₂O (structure by analogy). By these energies the crystal can't form from H₂ and O₂ at 1000 K and 1 bar (−0.71 eV for H and −1.10 eV for O), so, of the growths that its competing phases allow, the one that needs the least of those gases is taken, whether or not it is the best. Where the energy is below zero, the defect would form until it had moved the Fermi level. These energies put the crystal 157 meV per atom above its competing phases of other formulas, so it is taken as level with them, which narrows the chemical potentials' range or fixes them.", "At a charge of 0 the defect can capture a hole from the valence-band top, which frees 3.92 eV. Its luminescence isn't settled, since its levels aren't, so these numbers are only for information. The atoms then move, by 6.1 amu^½ Å in mass-weighted distance, and give 2.55 eV to phonons, so the emission peaks at 1.37 eV. Of that relaxation, 0.19 eV is the correction for the cell's size, mostly for the ions' polarisation beyond it. The motion and its forces are only those within the cell. By the forces that set off that motion, the phonons' mean energy is 58 meV, and so the Huang–Rhys factor is 44. That makes the band 0.90 eV wide at half its height in the cold, and 1.01 eV at 300 K. The two states' parabolas cross 0.18 eV up, which is the classical barrier to capture without light. Any error in HSE06's gap passes into these energies.", "At a charge of −1, −2 and −3 at least one starting structure didn't settle, or rearranged the whole cell, and is left out.", "The test by which the rearrangement is called the defect's own counts from a perfect supercell that had already rearranged with no defect. By PBEsol, that cell's atoms had moved by 0.24 Å in the root mean square, and it had fallen by 1.03 eV (6 meV per atom). So at the search's rough settings the crystal itself isn't stable, and the rearrangement may not be the defect's own.", "The remaining notes are on the crystal's structure and ground state.", "Its volume ends 8% smaller than in the measured structure from which it began. The calculation leaves out thermal and zero-point expansion."], "on_the_method": {"known_error": "Twenty donors' levels were 0.15 eV from measured ones on average, but the seven deeper than 0.1 eV were 0.4 off and the worst 1.4; formation energies were 0.5 eV off for Schottky and Frenkel pairs, nearly all in halides, and a like calculation of neutral oxygen vacancies was 0.8 eV off."}}, "run_times": {"this_property": ["Our DFT code, r²SCAN single point (40 atoms, 36 k-points): 8 s on 4 vCPUs (Intel Xeon).", "Our DFT code, r²SCAN single point (40 atoms, 120 k-points): 8 s on 16 vCPUs (AMD EPYC).", "Our DFT code, r²SCAN single point with band energies, 2 runs (40 atoms): 10 s (90 k-points, bands at 4 k-points) and 13 s (36 k-points, bands at 69 k-points) on 16 vCPUs.", "Our DFT code, r²SCAN single point with band energies (40 atoms, 36 k-points, bands at 10 k-points): 17 s on 4 vCPUs (Intel Xeon).", "Our DFT code, HSE06 single point with band energies (40 atoms, 16 k-points, bands at 1 k-point): 62 s on 16 vCPUs (Intel Xeon).", "Our DFT code, r²SCAN DFPT Γ-point phonons, permittivity and Born charges with their ground state (40 atoms, 36 k-points, further k-points of its own for the field's response): 67 s on 16 vCPUs (Intel Xeon).", "pydefect, finite-size charge corrections, 15 runs: 2 to 3 s each on 4 vCPUs, summing to 35 s.", "Its runs, timed or not, include those on the perfect crystal, and any on an element, but not those behind its hull of competing phases."]}}